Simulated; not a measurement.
{"material": "amorphous SiO₂/largely crystalline HfO₂ with an oxide layer of 50% Ba and 50% Y, at 3.6×10¹⁴ cations/cm²", "family": "thinner and thicker dipole layers between amorphous silica and largely crystalline hafnia", "design": {"dopant": "Y", "codopant": "Ba", "share": 50, "cations": 4}, "added_cations_1e14_per_cm2": {"Ba": 1.81, "Y": 1.81}, "method": "Learned potentials made this structure. NEP89 quenched the two films, and PET-MAD relaxed them, and then, with every mass set to 25 u, melted the middle of the stack at 5000 K, held it at 3200 K for 4.5 ps, cooled it to 1400 K in 9 ps and then to 100 K, and relaxed it. r²SCAN at 500 eV (PAW, Γ point, dipole correction) then relaxed it for up to 12 steps, towards 0.12 eV/Å. Atoms tagged 0 stayed where the potentials put them, and those tagged 2 moved as one body. The undoped stacks' and crystalline oxides' values were calculated beforehand in the DFT code, with the same PAW files. A threshold shift is the vacuum step of a blank, which is the same stack with a layer of HfO₂, less this stack's. The blank's layer has as many cations as this one. What HSE06 adds to the blank is taken from a blank with eight. No cell was tested for whether bonds still join the silica to the hafnia.", "check_against_measurements": "At this dose the method failed its check. With La, Al and Y, mean shifts from the blank were 0.165 V off, where predicting no shift gives 0.166, though the three came out in the measured order. From the stack with no layer, which wasn't the check's zero, they were 0.05 V off. The measured values were interpolated or scaled from other doses, and the other elements and quantities are unchecked at this one. No measured shift was compared for Ba. Measured with Y alone, in other stacks: −0.14 V for 0.1 nm of its oxide, and −0.22 V for 0.7 nm (Zheng et al., IEEE Transactions on Electron Devices, 2022).", "limits": "There is no silicon channel, gate metal or fixed charge, and the layer was put at the interface by hand. The potentials have no explicit long-range electrostatics. PET-MAD's energies favour large dipoles more than r²SCAN's do, so it probably exaggerates differences between layers. The slab's free faces can set its gap. The melt's height is fixed by an assumed volume for each oxide, which the added thickness mostly repeats.", "note": "This is one small glass. Its step scatters from glass to glass by 0.6 to 1.2 V, depending on the layer, so only the mean of many is a prediction. A state's shares are as the DFT code divides it among the atoms, and another division would give other shares.", "zero_of_the_shifts": "The blank only adds HfO₂ to HfO₂, which should shift nothing, yet its vacuum step lies 0.21 ± 0.05 V from that of the stack with no layer, for an unknown cause. So the zero of these shifts is unsure by about that much, and those from the blank were mostly more negative than the measured ones.", "threshold_shift_of_all_cells_V": {"mean": -0.535, "standard_error": 0.074, "cells": 128, "mean_from_the_stack_with_no_layer": -0.322}, "r2SCAN": {"vacuum_step_hafnia_less_silica_eV": -0.487, "slab_gap_eV": 3.833, "highest_filled_state_shares": {"O": 0.95, "Si": 0.0, "Hf": 0.04, "Ba": 0.0, "Y": 0.0}, "lowest_empty_state_shares": {"O": 0.57, "Si": 0.05, "Hf": 0.21, "Ba": 0.16, "Y": 0.01}, "threshold_shift_V": -1.469, "largest_force_left_eV_per_angstrom": 0.068, "dopants": {"Ba": {"effective_coordination_number": 4.87, "oxygen_bond_angstrom": 2.706, "share_of_its_oxygens_on_Si": 0.45, "share_of_its_oxygens_on_Hf": 0.91}, "Y": {"effective_coordination_number": 4.83, "oxygen_bond_angstrom": 2.229, "share_of_its_oxygens_on_Si": 0.56, "share_of_its_oxygens_on_Hf": 0.56}}, "Si_O_Si_bridges": 43, "oxygens_on_one_Si": 11, "O_O_bonds": 0}, "structure_from_the_learned_potentials": {"cell_angstrom": [10.5, 10.5, 28.0], "elements": "O O O O O Si O Si O O O O Si O Si O Si O Si O O O O Si O Si Si Si O Si O O O Si O Si Si O Si Si O O Si O O Si O Si O O O O O O O Si Si O O O O Si O O O O O O Si O O Si O O O O Hf O Hf Hf Hf Hf O O O O O O O Hf O O O O O O Hf O Hf Hf O O O O O O Hf O O O O Hf O Hf O O O Hf O Hf O O O O Hf O O O O O Hf Hf Hf O O Hf Hf O O Hf O Hf Hf Hf Ba Y Y O O Ba O O O", "tags": "111010001010100110011111111010010001111111010010001100111010000001000010112111222221212221211121221211112122112121212222221122122212111112112112111111111", "positions_angstrom": [[3.966, 1.989, 10.157], [2.384, 7.722, 9.917], [5.861, 5.932, 11.586], [7.817, 4.798, 7.994], [10.306, 4.136, 12.22], [1.522, 1.25, 6.243], [5.402, 3.393, 7.737], [4.64, 0.647, 6.374], [8.781, 1.605, 14.561], [2.52, 8.545, 5.423], [4.171, 4.81, 9.756], [1.077, 5.396, 6.724], [4.385, 0.555, 9.472], [9.558, 6.74, 7.955], [8.636, 4.002, 6.838], [9.696, 0.818, 9.24], [2.114, 7.346, 11.474], [3.071, 0.876, 6.129], [10.462, 2.067, 8.596], [6.738, 0.394, 12.821], [2.019, 8.533, 12.522], [7.546, 6.758, 9.718], [3.893, 1.186, 12.679], [9.873, 5.558, 11.534], [9.991, 1.542, 11.717], [9.423, 6.357, 17.596], [6.641, 10.055, 11.445], [1.106, 8.886, 6.14], [8.495, 6.281, 12.1], [4.436, 5.568, 5.742], [0.708, 10.421, 5.68], [0.553, 2.976, 9.813], [4.964, 9.688, 5.74], [10.241, 6.297, 6.536], [1.336, 2.779, 5.637], [7.492, 0.584, 14.272], [4.418, 5.21, 11.296], [7.781, 0.244, 10.565], [3.571, 2.376, 11.715], [9.385, 0.309, 10.754], [3.228, 6.182, 11.858], [9.587, 5.156, 10.012], [2.011, 4.146, 6.27], [9.86, 9.433, 11.379], [1.316, 8.785, 7.767], [4.153, 4.334, 8.222], [1.964, 2.748, 11.964], [5.995, 3.208, 6.213], [0.04, 7.7, 5.758], [4.352, 5.691, 7.363], [0.593, 6.617, 11.746], [8.197, 7.605, 17.551], [7.597, 3.036, 6.107], [9.241, 5.176, 5.868], [3.015, 10.195, 9.342], [0.444, 2.809, 11.409], [7.151, 6.893, 11.282], [9.753, 3.099, 7.579], [6.863, 8.427, 11.709], [5.626, 4.54, 5.348], [3.855, 8.33, 7.662], [4.02, 8.399, 6.032], [4.667, 7.1, 5.296], [5.421, 1.825, 5.608], [1.115, 1.322, 7.788], [5.312, 10.236, 10.535], [2.792, 3.655, 7.623], [5.012, 0.698, 7.958], [2.661, 8.774, 8.684], [3.067, 4.83, 5.228], [4.346, 3.796, 12.116], [8.626, 5.834, 8.924], [4.345, 8.943, 14.461], [2.213, 5.482, 19.095], [2.22, 1.933, 22.771], [0.32, 5.368, 17.104], [4.041, 9.177, 18.667], [2.231, 8.219, 18.868], [7.47, 8.331, 22.344], [2.219, 5.744, 21.249], [0.47, 8.332, 22.346], [0.47, 3.08, 22.346], [7.47, 6.858, 20.956], [9.166, 10.139, 19.049], [0.469, 9.582, 20.762], [2.108, 1.521, 15.221], [0.471, 1.609, 20.956], [5.721, 7.186, 22.77], [0.47, 4.332, 20.763], [4.178, 7.281, 15.308], [9.218, 9.625, 22.717], [6.87, 2.769, 17.388], [0.097, 7.63, 17.701], [9.287, 5.674, 19.125], [9.219, 1.933, 22.77], [6.818, 9.716, 16.838], [3.971, 8.331, 22.347], [7.469, 1.608, 20.956], [5.743, 1.097, 17.101], [5.719, 5.744, 21.248], [9.165, 7.192, 14.843], [0.707, 10.48, 16.993], [3.918, 7.751, 17.153], [2.193, 6.852, 15.294], [2.22, 7.184, 22.772], [5.715, 4.961, 18.997], [5.719, 0.495, 21.246], [9.22, 7.184, 22.771], [5.812, 0.284, 19.037], [0.595, 10.164, 14.189], [3.968, 4.33, 20.765], [0.517, 9.421, 18.676], [7.469, 9.582, 20.76], [2.042, 6.727, 17.451], [3.968, 9.581, 20.763], [2.201, 2.924, 18.844], [2.217, 9.626, 22.72], [2.219, 0.496, 21.247], [0.47, 6.859, 20.957], [9.22, 0.496, 21.245], [5.72, 1.935, 22.771], [5.719, 4.376, 22.722], [6.306, 1.261, 15.154], [0.607, 2.664, 16.828], [7.47, 3.08, 22.346], [3.97, 1.608, 20.957], [6.14, 6.683, 15.129], [3.969, 6.857, 20.96], [7.468, 4.331, 20.763], [2.217, 4.375, 22.723], [7.622, 4.135, 18.603], [9.22, 5.745, 21.247], [7.305, 9.148, 18.704], [9.234, 3.004, 18.953], [3.362, 5.127, 16.819], [2.411, 1.462, 17.419], [3.877, 4.222, 18.527], [9.219, 4.374, 22.72], [2.189, 0.248, 19.099], [0.113, 1.07, 15.473], [5.72, 9.626, 22.719], [0.42, 3.888, 18.602], [7.588, 7.992, 15.62], [3.97, 3.08, 22.347], [1.641, 4.359, 14.902], [10.176, 8.49, 13.303], [2.835, 10.287, 13.857], [4.212, 2.526, 17.368], [5.676, 8.141, 19.106], [7.176, 4.032, 15.049], [3.92, 0.022, 17.086], [8.296, 5.203, 16.958], [8.164, 9.598, 14.471]]}, "structure_after_r2SCAN": {"cell_angstrom": [10.5, 10.5, 28.0], "elements": "O O O O O Si O Si O O O O Si O Si O Si O Si O O O O Si O Si Si Si O Si O O O Si O Si Si O Si Si O O Si O O Si O Si O O O O O O O Si Si O O O O Si O O O O O O Si O O Si O O O O Hf O Hf Hf Hf Hf O O O O O O O Hf O O O O O O Hf O Hf Hf O O O O O O Hf O O O O Hf O Hf O O O Hf O Hf O O O O Hf O O O O O Hf Hf Hf O O Hf Hf O O Hf O Hf Hf Hf Ba Y Y O O Ba O O O", "tags": "111010001010100110011111111010010001111111010010001100111010000001000010112111222221212221211121221211112122112121212222221122122212111112112112111111111", "positions_angstrom": [[3.938, 1.955, 10.175], [2.407, 7.677, 9.873], [5.894, 5.815, 11.57], [7.817, 4.798, 7.994], [10.256, 4.059, 12.204], [1.522, 1.25, 6.243], [5.402, 3.393, 7.737], [4.64, 0.647, 6.374], [8.796, 1.228, 14.63], [2.52, 8.545, 5.423], [4.181, 4.758, 9.757], [1.077, 5.396, 6.724], [4.375, 0.54, 9.469], [9.558, 6.74, 7.955], [8.636, 4.002, 6.838], [9.685, 0.813, 9.204], [2.124, 7.256, 11.416], [3.071, 0.876, 6.129], [10.462, 2.067, 8.596], [6.827, 0.315, 12.745], [2.009, 8.43, 12.462], [7.533, 6.74, 9.7], [3.876, 1.131, 12.714], [9.868, 5.485, 11.508], [9.935, 1.478, 11.678], [9.524, 5.878, 17.533], [6.645, 9.973, 11.381], [1.106, 8.886, 6.14], [8.517, 6.271, 12.058], [4.436, 5.568, 5.742], [0.708, 10.421, 5.68], [0.562, 2.949, 9.821], [4.964, 9.688, 5.74], [10.241, 6.297, 6.536], [1.336, 2.779, 5.637], [7.508, 0.255, 14.241], [4.431, 5.139, 11.298], [7.777, 0.103, 10.451], [3.536, 2.304, 11.737], [9.372, 0.232, 10.693], [3.263, 6.137, 11.816], [9.559, 5.094, 9.989], [2.011, 4.146, 6.27], [9.886, 9.363, 11.295], [1.316, 8.785, 7.767], [4.153, 4.334, 8.222], [1.919, 2.655, 11.987], [5.995, 3.208, 6.213], [0.04, 7.7, 5.758], [4.352, 5.691, 7.363], [0.62, 6.507, 11.646], [8.296, 7.116, 17.477], [7.597, 3.036, 6.107], [9.241, 5.176, 5.868], [2.996, 10.194, 9.341], [0.404, 2.737, 11.407], [7.143, 6.83, 11.265], [9.753, 3.099, 7.579], [6.793, 8.348, 11.664], [5.626, 4.54, 5.348], [3.855, 8.33, 7.662], [4.02, 8.399, 6.032], [4.667, 7.1, 5.296], [5.421, 1.825, 5.608], [1.115, 1.322, 7.788], [5.297, 10.204, 10.511], [2.792, 3.655, 7.623], [5.012, 0.698, 7.958], [2.661, 8.774, 8.684], [3.067, 4.83, 5.228], [4.298, 3.737, 12.128], [8.626, 5.834, 8.924], [4.34, 8.667, 14.383], [2.302, 4.988, 19.051], [2.328, 1.377, 22.738], [0.423, 4.912, 17.029], [4.146, 8.67, 18.626], [2.348, 7.706, 18.81], [7.578, 7.775, 22.311], [2.326, 5.189, 21.215], [0.577, 7.776, 22.313], [0.578, 2.525, 22.313], [7.578, 6.302, 20.923], [9.278, 9.616, 19.028], [0.577, 9.027, 20.728], [2.182, 1.136, 15.277], [0.578, 1.054, 20.923], [5.829, 6.63, 22.737], [0.578, 3.776, 20.73], [4.264, 6.974, 15.186], [9.325, 9.069, 22.684], [6.965, 2.282, 17.387], [0.197, 7.151, 17.668], [9.402, 5.182, 19.067], [9.326, 1.377, 22.736], [7.005, 9.29, 16.795], [4.078, 7.775, 22.314], [7.576, 1.052, 20.922], [5.84, 0.611, 17.11], [5.827, 5.188, 21.215], [9.313, 6.951, 14.77], [0.77, 10.044, 16.989], [4.016, 7.306, 17.057], [2.351, 6.367, 15.219], [2.327, 6.628, 22.739], [5.82, 4.462, 18.972], [5.826, -0.061, 21.212], [9.327, 6.628, 22.738], [5.93, -0.249, 19.01], [0.621, 9.924, 14.161], [4.075, 3.775, 20.732], [0.63, 8.916, 18.644], [7.577, 9.026, 20.727], [2.162, 6.237, 17.386], [4.075, 9.025, 20.73], [2.286, 2.43, 18.833], [2.325, 9.07, 22.687], [2.327, -0.06, 21.213], [0.578, 6.303, 20.924], [9.327, -0.06, 21.212], [5.827, 1.379, 22.738], [5.827, 3.82, 22.689], [6.294, 0.832, 15.143], [0.68, 2.251, 16.829], [7.577, 2.524, 22.313], [4.077, 1.053, 20.924], [6.223, 6.353, 15.013], [4.077, 6.301, 20.927], [7.575, 3.776, 20.73], [2.324, 3.82, 22.69], [7.735, 3.655, 18.576], [9.328, 5.189, 21.214], [7.422, 8.634, 18.671], [9.34, 2.529, 18.915], [3.448, 4.609, 16.806], [2.518, 0.984, 17.424], [3.971, 3.723, 18.518], [9.327, 3.818, 22.686], [2.299, -0.274, 19.07], [0.139, 0.714, 15.555], [5.828, 9.07, 22.686], [0.52, 3.434, 18.576], [7.691, 7.621, 15.554], [4.077, 2.524, 22.314], [1.771, 3.899, 14.886], [10.154, 8.332, 13.216], [2.874, 10.072, 13.808], [4.327, 2.041, 17.39], [5.784, 7.626, 19.012], [7.065, 3.582, 15.104], [4.026, -0.446, 17.073], [8.396, 4.718, 16.896], [8.096, 9.23, 14.3]]}, "run_times": ["melt and quench of 2 cells with the learned potential PET-MAD, 64 runs (153 atoms): 1,870 to 5,090 s each on 4 vCPUs (AMD EPYC, Intel Xeon).", "r²SCAN relaxation, 128 runs (153 atoms): 103 to 1,250 s each on 16 vCPUs (AMD EPYC, Intel Xeon).", "HSE06 single point, 4 runs (153 atoms): 381 to 768 s each on 16 vCPUs (AMD EPYC, Intel Xeon)."]}